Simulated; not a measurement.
{"formula": "LiAu5", "space_group": "Cmmm", "property": "orbital make-up of the electronic states", "method": {"name": "r²SCAN, with Löwdin's projections of the states", "program": "our DFT code", "known_error": "In our tests on 61 crystals, our DFT code and VASP agreed within 0.05 eV on a centre and 1 point on a share nine times in ten, but another choice of orbitals often changes a share by 10 to 60% of itself, and typically moves a centre by 0.1 eV, or by 0.3 for an early metal's d and 0.7 for a metal's p."}, "notes": ["Our DFT code projects the states on free atoms' orbitals, made orthogonal by Löwdin's method, and our own script averages over energy, so counts and shares are approximate.", "A shell's centre is the mean energy of the middle 80% of its filled states, over all its element's atoms, and its marks are the means around their 10% and 90% points. Its count includes its share of the bonds, so a formally empty shell has one too.", "Energies are from the Fermi level, and states are counted down to −12 eV. A shell may have gaps between its marks, so its centre is a mean and needn't be a level. Weight in a distant band can pull a mark far out, and the centre too.", "Densities of states are of both spins, and are converged to about 5%, except beside narrow peaks and in dips. Those at the Fermi level are averaged over about 0.1 eV, so beside a steep edge they take in its tail.", "These states are calculated without spin–orbit coupling, which would split Au 5d."], "caution": "Some of these results are doubtful; see the notes after them.", "structure": {"cell": {"a": 3.955, "b": 12.475, "c": 4.075}, "sites": [["Li", "2a", 0, 0, 0], ["Au", "2c", 0.5, 0, 0.5], ["Au", "4i", 0, 0.3404, 0], ["Au", "4j", 0, 0.164, 0.5]], "relaxed_in": "r²SCAN", "starting_structure": "a calculated one from the Alexandria database"}, "values": {"filled_shells": {"Au 5d": {"electrons_per_atom": 9.8, "centre_eV": -4.4, "lower_mark_eV": -6.3, "upper_mark_eV": -2.5}}, "states_at_the_fermi_level_per_eV_per_atom": 0.25, "mean_states_per_eV_per_atom_in_ranges_from_the_fermi_level": {"−1.5 to 0 eV": 0.24, "−0.3 to 0 eV": 0.23, "0 to 0.3 eV": 0.27, "0 to 1.5 eV": 0.26}, "shares_at_the_fermi_level_percent": {"Au 5d": 28, "the rest": 72}, "states_at_the_fermi_level_per_eV_per_atom_of_its_element": {"Au 5d": 0.084}}, "ground_state": {"method": "r²SCAN", "program": "our DFT code", "energy_above_hull_meV_per_atom": 0, "magnetic_order": "none"}, "notes_on_the_results": {"notes": ["Within 1.5 eV of the Fermi level the density of states, per eV and atom and averaged over about 0.1 eV, is highest (0.28) at +0.10 eV. Within 1.5 eV of the Fermi level it is lowest (0.21) at −0.35 eV.", "The rest of the states lies in shells that aren't named, such as most elements' outer s, or in no orbital, as between the atoms. At the Fermi level it is so large that the named shells are a poor description. Most metals' empty p shells aren't projected on, so their neighbours' counts and shares take in part of that weight."]}, "run_times": {"this_property": ["Our DFT code, r²SCAN single point with density of states (6 atoms, 900 k-points, 4,624-point k-mesh for the density of states): 13 s on 16 vCPUs (AMD EPYC)."]}}